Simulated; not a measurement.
{"step": "Ta(NH2)F3* → TaF3* + NH2*", "face": "ε-TaN(10-11)", "about": "Part of a network of reactions for the thermal atomic layer deposition of TaN on itself. The slab was cut from the crystal at rev-vdW-DF2's lattice (a = 5.210, c = 2.913 Å), and is 9.2 Å thick, with its lowest 58% of atoms held and N outermost. In rev-vdW-DF2 it had the lowest surface energy of 12 endings with the film's own formula, of 4 low-index faces that aren't polar, each in its smallest cell. In rev-vdW-DF2's tests of this slab with Cl, CO and an adatom, a finer k-mesh than the energies' moved an energy of adsorption by up to 0.02 eV (0.7%), a wider cell (where the site was the same) by 0.006 eV (0.3%), and more held layers by 0.03 eV (1.1%), where the percentages are of those energies' mean size. Vibrations are taken on a rigid slab, so by the reduced mass the stretch of a bond to one of its N, other than H's, can be a quarter or more too low. The film is taken to be this form of the crystal, though it may grow in another, or be amorphous.", "method": "Plane-wave PAW DFT in our DFT code. rev-vdW-DF2 made the structures and vibrations, from starts that learned potentials proposed, and r²SCAN+rVV10, optB88-vdW and RPBE are single points on those structures. optB88-vdW is close kin to rev-vdW-DF2, so their agreement shows little, and RPBE has no dispersion, so it binds large fragments too weakly. A star marks what is adsorbed. Each fragment is alone in its cell on a clean face, where a film that grows is crowded and rough. Energies are electronic, with no zero-point energy unless they say so. The slab is Ta48N48, with its lowest 56 atoms held, in a cell of 1.12 nm² by 25 Å, with a dipole correction. Its k-mesh is 2×2 shifted for structures and 3×3 shifted for energies, which are extrapolated from a Gaussian smearing of 0.2 eV. Each energy had a search for lower electronic states. rev-vdW-DF2's also tested for a magnet, and the other methods have spin only where it found one. Wavenumbers are with the slab held still, so by the reduced mass the stretch of a bond to one of its atoms is too low, by up to about half where that atom is much the lighter. Reactants and products are each at their lowest found, and apart, from runs that aren't among those timed here. Atoms count as bonded within 1.22 times the sum of their covalent radii plus 0.1 Å, and hollows of different stacking aren't told apart.", "search": "The learned potential PET-MAD began 18 scans and 40 guesses with the bonds half made, and refined the lowest, which it also tried at 24 other places. Another learned potential climbed from 32 copies of the lowest tops. DFT tried 2 of the lowest paths, and a lower one may exist. Moves between sites and conformers are taken to be faster than the step. One calculator jumped between all these structures, which is the likely cause of any warning on its trajectory's energy.", "known_errors": ["Against 15 barriers of small molecules on Ru, Rh, Ir and NiAl, derived from measurements (three are those of functionals that match molecular beams, one of them RPBE), the mean absolute error was 0.41 eV (46% of the mean size) in rev-vdW-DF2, 0.50 (55%) in r²SCAN+rVV10, 0.35 (39%) in optB88-vdW and 0.16 (18%) in RPBE. On average rev-vdW-DF2 put the 7 from the gas 0.56 eV (77%) too low, the 5 splittings on the surface 0.29 eV (31%) too low and the 3 recombinations 0.28 eV (22%) too high. In rev-vdW-DF2, 29 differences between them of over 0.2 eV (0.87 on average) were 58% off, and 86% had the right sign. So rev-vdW-DF2 missed our pass mark (0.2 eV and 25%, with differences under 50% off and 85% right in sign). RPBE met it. Trends between faces are barely tested. No measured case had a halogen, a precursor or a large ligand, or was on Mo or a silicide.", "In all 26 whole reactions that were checked against tabulated enthalpies (of metal halides, carbonyls and RuO₄), all four methods put the way from the gaseous precursor to the film too far uphill, by a mean 1.6 to 1.9 eV a molecule (47% to 57% of the mean size). Their spread doesn't show this error, and how it's shared among the steps is unknown.", "A random 162 steps were searched again on PET-MAD alone, about three times as hard and from another seed. In rev-vdW-DF2 its top was over 0.1 eV lower (about 14% of a typical barrier) in 24, and that much higher in 11. Only 10 of the lower ones were converged saddles that lead to the products, and those were at most 0.5 eV lower.", "As a test of the program alone, VASP made r²SCAN+rVV10 single points on the same structures for 1099 steps of smaller fragments without spin. Its barriers differed from our DFT code's by a mean 0.004 eV (0.6% of their mean size), and by at most 0.03."], "outcome": "The top is a saddle that was converged on DFT's forces, with a negative curvature along its mode. DFT relaxations from its two sides gave the structures before and after it. Those could stop at 0.05 eV/Å, so either may be a shelf and no true minimum.", "top_above_the_reactants_eV": {"rev-vdW-DF2": 0.69, "r²SCAN+rVV10": 0.75, "optB88-vdW": 0.7, "RPBE": 0.79, "range": "0.10 eV, 14% of their mean size (0.06 eV without RPBE)"}, "reaction_energy_eV": {"rev-vdW-DF2": -0.3, "r²SCAN+rVV10": -0.32, "optB88-vdW": -0.28, "RPBE": -0.21, "range": "0.11 eV, 40% of their mean size (0.04 eV without RPBE)", "signs": "agree"}, "rates": {"about": "By transition-state theory, at kT/h over the highest in free energy of the top and the two sides, with no tunnelling, diffusion or count of equivalent paths. Where two fragments meet, a constant is per site, and is to be multiplied by both coverages. The adsorbate's atoms vibrate harmonically on a rigid slab, with imaginary modes and those under 50 cm⁻¹ raised to that, which understates the entropy of what is loosely bound.", "°C": [200, 300, 400], "forward": {"rev-vdW-DF2_zero_point_change_to_the_top_eV": -0.06, "rev-vdW-DF2_prefactor_over_the_top_at_300_°C_per_s": "1.2e+13", "log10_rate_constant_per_s": {"rev-vdW-DF2": [6.3, 7.5, 8.4], "r²SCAN+rVV10": [5.6, 7.0, 7.9], "optB88-vdW": [6.1, 7.4, 8.3], "RPBE": [5.2, 6.6, 7.6], "range": [1.1, 0.9, 0.8], "range_without_RPBE": [0.7, 0.5, 0.5]}}, "backward": {"rev-vdW-DF2_zero_point_change_to_the_top_eV": -0.04, "rev-vdW-DF2_prefactor_over_the_top_at_300_°C_per_s": "9.9e+12", "log10_rate_constant_per_s": {"rev-vdW-DF2": [2.8, 4.7, 5.9], "r²SCAN+rVV10": [2.0, 4.0, 5.4], "optB88-vdW": [3.0, 4.8, 6.0], "RPBE": [2.8, 4.6, 5.9], "range": [1.0, 0.8, 0.6], "range_without_RPBE": [1.0, 0.8, 0.6]}}}, "in_rev-vdW-DF2": {"apart": {"Ta(NH2)F3*": "Ta to 1 N and 4 Ta; F to 1 Ta (×2); N to 1 Ta", "TaF3*": "Ta to 2 N and 4 Ta; F to 1 Ta (×2)", "NH2*": "N to 2 Ta"}, "along_the_path": {"before": {"eV_against_the_top_on_the_structures_mesh": -0.35, "parting_Ta1–N5_Å": 2.38, "bonded": "Ta to 2 N and 4 Ta; F to 1 Ta (×2); N to 2 Ta"}, "top": {"eV_against_the_top_on_the_structures_mesh": 0.0, "parting_Ta1–N5_Å": 3.28, "bonded": "Ta to 2 N and 4 Ta; F to 1 Ta (×2); N to 1 Ta"}, "after": {"eV_against_the_top_on_the_structures_mesh": -0.87, "parting_Ta1–N5_Å": 4.22, "bonded": "Ta to 2 N and 4 Ta; F to 1 Ta (×2); N to 2 Ta"}}, "at_the_top": {"bonds_to_the_slab_Å": {"Ta1–N(s)": [1.97, 2.18], "Ta1–Ta(s)": [2.9, 3.0, 3.06, 3.49], "F2–Ta(s)": [2.07], "F3–Ta(s)": [2.29], "N5–Ta(s)": [2.04]}, "own_bonds_Å": {"Ta1–F2": 2.11, "Ta1–F3": 2.08, "Ta1–F4": 1.9, "N5–H6": 1.03, "N5–H7": 1.02}, "bader_charge_e": -0.53, "bader_charges_e": {"Ta1": 2.09, "F2": -0.71, "F3": -0.74, "F4": -0.67, "N5": -1.25, "H6": 0.4, "H7": 0.36}, "work_function_eV": {"clean": 4.28, "with_it": 4.72}, "d_band_centre_of_the_bonded_atoms_when_clean_eV": 0.92, "largest_move_of_a_slab_atom_Å": 0.2, "wavenumbers_cm-1": "134i 59 110 115 145 154 179 189 221 265 364 407 438 466 524 552 617 632 1474 3354 3444", "structure_Å": "Ta1 0.00 0.00 1.10; F2 2.04 0.36 1.52; F3 0.11 2.06 1.33; F4 -0.38 -0.45 2.91; N5 -2.78 1.73 1.16; H6 -2.15 1.98 1.92; H7 -3.38 0.96 1.45; Ta(s) -1.65 0.31 -1.26; Ta(s) 0.33 -2.32 -0.86; Ta(s) 0.31 2.92 -0.78; N(s) 0.42 0.85 -0.86; Ta(s) 2.54 0.23 -0.49; N(s) -1.21 -1.26 0.19; Ta(s) -2.92 2.98 -0.45"}}, "run_times": ["a search for a fragment's poses with the learned potential PET-MAD (103 atoms): 892 s on 16 vCPUs (AMD EPYC).", "a search for a step's saddles with the learned potential PET-MAD (103 atoms): 1,164 s on 16 vCPUs (Intel Xeon).", "rev-vdW-DF2 search for a saddle and its ends in our DFT code, with the learned potential PET-MAD choosing the steps (103 atoms): 1,912 s on 16 vCPUs (Intel Xeon).", "rev-vdW-DF2 relaxation of a slab in our DFT code (96 atoms): 72 s on 16 vCPUs (AMD EPYC).", "rev-vdW-DF2 single point on a slab in our DFT code, with a search for lower electronic states, 3 runs (96 to 103 atoms): 51 to 1,176 s each on 16 vCPUs (Intel Xeon).", "r²SCAN+rVV10 single point on a slab in our DFT code, with a search for lower electronic states, 2 runs (96 to 103 atoms): 248 to 514 s each on 16 vCPUs (AMD EPYC, Intel Xeon).", "optB88-vdW single point on a slab in our DFT code, with a search for lower electronic states, 2 runs (96 to 103 atoms): 78 to 88 s each on 16 vCPUs (AMD EPYC).", "RPBE single point on a slab in our DFT code, with a search for lower electronic states, 2 runs (96 to 103 atoms): 153 s each on 16 vCPUs (Intel Xeon).", "searches for saddles and their ends with a learned potential, and not DFT (103 atoms): 36 s on one shared H100.", "rev-vdW-DF2 force constants of an adsorbate by finite differences in our DFT code, 2 runs (103 atoms): 746 to 1,443 s each on 16 vCPUs (AMD EPYC, Intel Xeon)."]}